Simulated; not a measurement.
{"reaction": "[Ga(H₂O)₆]³⁺ + N₂H₄ ⇌ [Ga(N₂H₅)(OH)(H₂O)₄]³⁺ + H₂O", "what": "Binding of N₂H₄, to give Ga(III) with 1 × hydrazine, at a net charge of +3", "ligand": {"name": "hydrazine", "as_a_neutral_molecule": "N₂H₄", "SMILES_without_its_movable_protons,_and_with_its_donors_numbered": "[NH2:1][NH2:2]"}, "about": "An equilibrium in water at 25 °C and infinite dilution, of the sort that decides what wet etches, cleans and polishes dissolve and keep in solution. A complex here has one central atom, and is given in its lowest form found, with whatever number of bound waters that has. Ions and ligands are crossed to fill series, so many of these species would really precipitate, polymerise or react further, or form too slowly to be seen, and none of that is considered.", "series": ["Binding of N₂H₄, to give M(III) with 1 × hydrazine, at a net charge of +3", "Binding of L, with a charge of 0, to give Ga(III) with 1 × L, at a net charge of +3", "Binding of N₂H₄, to give Ga(III) with n × hydrazine, at a net charge of +3"], "method": {"solvent": "There are two models of the water, both inside a continuum. The fuller one gives each solute 12 explicit outer waters, beyond any that are bound to its centre. The other has no outer waters. The continuum has no hydrogen bonds, and hydrates small or highly charged ions too weakly, so without outer waters a reaction that neutralises charge is often too favourable by many powers of ten.", "structures": "The learned potential OrbMol-v2, with a cheap continuum and corrections from DFT, searched the number of bound waters, the donors, the protons' places, the shape and the conformation. The lowest forms were then relaxed in B3LYP-D4 by PySCF, in C-PCM water with SMD's radii, with def2-SVP on H to F, def2-TZVP on heavier atoms (less the main groups' f functions), and diffuse functions on N, chalcogens and halogens. They were ranked by their free energy in ωB97M-V, the main method, less 8 kJ/mol for each bound water, which is our estimate of its gain from outer waters. The lowest was given outer waters, as were any close second and any likely form with one or two more bound waters, which may last only among outer ones. The lowest of those was then taken, by that method and the potential's vibrations, or by DFT's own where those were in doubt. It's used in every method. The model with no outer waters uses the form from which that cluster was begun, which needn't be its own lowest. Except under its clusters, a species is described below as it is with no outer waters.", "outer_waters": "The learned potential searched about 250 arrangements of the outer waters on that form, and B3LYP-D4 relaxed the whole of the likeliest cluster in which the solute keeps its protons and ligands. Its vibrations are from one-sided differences of DFT's forces, less the potential's estimate of their anharmonic error. A solute X has the chemical potential of X(H₂O)₁₂, less that of (H₂O)₁₂ at a twelfth of the liquid's concentration. One minimum so stands for the liquid's many arrangements. Bound waters may come off as it relaxes, which leaves more than 12 outer ones, and those further ones are subtracted at water's own chemical potential. The solute's conformation isn't searched again among the waters, so it may keep an inner hydrogen bond that they would really open. A free ligand, or an ion with only water's ligands, usually has the mean of two or three independent searches. Any CCSD(T) value with outer waters is ωB97M-V's, plus what CCSD(T) changes in the reaction without them, in which each proton is for this counted as H₃O⁺ less H₂O. There is none if a species has another form among the waters.", "free_energies": "All methods share the terms for nuclear motion: a rigid rotor with B3LYP-D4's unscaled harmonic vibrations, from differences of its forces, with Grimme's free-rotor entropy for modes under about 100 cm⁻¹. Small imaginary wavenumbers, which waters' nearly free turns often give, count as real. The terms include the spin's multiplicity and the symmetry number, which for a complex and its clusters is that of its donors on the nearest ideal polyhedron, halved if it's chiral and its ligand isn't. A linear complex has the whole molecule's, if that is larger. Other forms, conformers and orbital degeneracy aren't counted. Solutes are at 1 mol/L, and water is the pure liquid.", "energies": "Final energies are single points by PySCF, in the def2-TZVPD basis with density fitting, in SMD's continuum of water at 25 °C, with SMD18's radii for Br and I and at least 2 Å for each metal. Elements past Kr have def2's scalar-relativistic core potentials, and there is no other relativity, no spin–orbit coupling and no counterpoise correction. The second continuum is C-PCM, with 1.2 times the van der Waals radii (1.32 Å for H, and at least 2.4 Å for metals) and no surface tensions. The values in a vacuum are on the same structures. There most ions with two or more negative charges don't bind their last electrons, which only the basis holds in. CCSD(T) is a composite estimate of its basis limit in a vacuum, with ωB97M-V's solvation energy added: Hartree–Fock in quadruple zeta, MP2's correlation extrapolated from triple and quadruple zeta (both by PySCF), and Psi4's DLPNO-CCSD(T) less its local MP2 in triple zeta, with its normal cut-offs, but for a tight one on pairs and looser ones on triples. The bases are jun-cc-pV(n+d)Z for H, B to F and Al to Cl, cc-pwCVnZ for the d block, and aug-cc-pwCVnZ less its highest diffuse shell for the heavier p block, with core potentials from Cu on. The d block's outer cores and the heavier p block's d shells are correlated, and other cores are frozen. On 14 small reactions of ours, the local approximation was 0.014 eV (0.6% of their mean size) from canonical CCSD(T) on average, and at most 0.04 eV (3%), and bound every complex a little too weakly.", "water": "With outer waters, a water molecule's chemical potential is the step from (H₂O)₁₂ to (H₂O)₁₃, by the means of about 16 searches of each. Without them, it's that of one molecule in the continuum, at 55.34 mol/L.", "properties": "Charges, spins and Wiberg's bond orders are of ωB97M-V's orbitals in SMD, in intrinsic atomic orbitals that are built on the free atoms' Hartree–Fock orbitals. The frontier levels are that calculation's too, where the lowest empty one is often a diffuse state, and the dipole is about the centre of mass.", "tests": "Of 464 species that were searched again with twice the starts, 13 came out over 14 kJ/mol lower with outer waters, which is 2.5 powers of ten in a constant, and 13 as much higher. The largest fall was 25 kJ/mol. Of 925 searches of outer waters on ions that had several, 1 ended over 25 kJ/mol above their middle one, or the lower of two. Such a stray is left out, but wouldn't be noticed in a complex with a ligand, which nearly always has only one. In 189 reactions with no outer waters, ωB97M-V/def2-QZVPPD was 2.9 kJ/mol from the main method on average (4.2% of their free energies' mean size). In 189 reactions with no outer waters, ωB97M-V by Psi4 was 0.9 kJ/mol from the main method on average (1.3% of their free energies' mean size).", "runs": "The runs below include those on rival forms, whose warnings needn't apply to the forms that are used."}, "results": [{"model": "with 12 outer waters", "equation": "[Ga(H₂O)₆]³⁺ + N₂H₄ ⇌ [Ga(N₂H₅)(OH)(H₂O)₄]³⁺ + H₂O", "known_error": "Against 553 binding constants that were measured, or follow from measured constants, ωB97M-V's values with 12 outer waters were 2.5 powers of ten off on average (50% of their mean size), with a mean error of +1.8. The other methods' average misses were: PBE0-D3(BJ) 3.3, r²SCAN-D4 2.9, CCSD(T) 2.5 (on 131). Between like-charged cases that differ only in the ion or the ligand, the 2741 changes were off by 67% of their measured mean size, and 92% of the 1754 of a power of ten or more had the right sign. Within one oxidation state, the 2708 changes were off by 67% of their measured mean size, and 92% of the 1736 of a power of ten or more had the right sign. The check of ωB97M-V, whose marks were 2 powers of ten, 50% and 85%, was missed. For the 270 with a ligand that we class, like this one, as binding by one donor, the mean error was +0.3, with a standard deviation of 1.9. For the 7 with this ion, the mean error was +3.3, with a standard deviation of 3.2. Too few have this case's charges or this ligand to give an error for those.", "scatter": "Independent searches of one solute's outer waters scatter by about 6 kJ/mol, which here is a standard deviation of about 1.3 in the value.", "log₁₀ K of binding": {"ωB97M-V": 0.7, "PBE0-D3(BJ)": 1.6, "r²SCAN-D4": 0.9, "CCSD(T)": 1.7}, "agreement": "The 4 methods agree in sign, and span 1.0. They share the structures and the model of the water, whose errors aren't in that spread."}, {"model": "with no outer waters", "equation": "[Ga(H₂O)₆]³⁺ + N₂H₄ ⇌ [Ga(N₂H₅)(OH)(H₂O)₄]³⁺ + H₂O", "known_error": "Against 553 binding constants that were measured, or follow from measured constants, ωB97M-V's values with no outer waters were 9.3 powers of ten off on average (185% of their mean size), with a mean error of +9.3. The other methods' average misses were: PBE0-D3(BJ) 10.0, r²SCAN-D4 10.1, LC-ωPBE-D3(BJ) 10.4, CCSD(T) 9.1 (on 188). Between like-charged cases that differ only in the ion or the ligand, the 2741 changes were off by 121% of their measured mean size, and 93% of the 1754 of a power of ten or more had the right sign. Within one oxidation state, the 2708 changes were off by 120% of their measured mean size, and 93% of the 1736 of a power of ten or more had the right sign. The check of ωB97M-V, whose marks were 2 powers of ten, 50% and 85%, was missed. For the 270 with a ligand that we class, like this one, as binding by one donor, the mean error was +6.9, with a standard deviation of 5.1. For the 7 with this ion, the mean error was +16.2, with a standard deviation of 8.6. Too few have this case's charges or this ligand to give an error for those.", "log₁₀ K of binding": {"ωB97M-V": 7.0, "PBE0-D3(BJ)": 8.4, "r²SCAN-D4": 8.3, "LC-ωPBE-D3(BJ)": 8.2, "CCSD(T)": 8.0}, "agreement": "The 5 methods agree in sign, and span 1.4, or 20% of ωB97M-V's value. They share the structures and the model of the water, whose errors aren't in that spread.", "in_another_continuum": {"ωB97M-V in C-PCM": 10.7}}], "free_energy's_parts_kJ_per_mol": {"ωB97M-V energy in a vacuum": -123.6, "ωB97M-V SMD solvation": 68.7, "B3LYP-D4 nuclear motion, with spin and symmetry": 15.2, "total with no outer waters": -39.7, "ωB97M-V change to the model with outer waters": 36.0, "total with 12 outer waters": -3.7}, "species": [{"species": "[Ga(H₂O)₆]³⁺", "spin": "singlet", "coordination_number": 6, "shape": "octahedral", "bonds_to_the_centre": [{"donor": "H₂O", "B3LYP-D4_lengths_Å": [1.991, 1.992, 1.993, 1.997, 1.997, 1.997], "ωB97M-V_bond_orders": [0.4, 0.4, 0.4, 0.41, 0.41, 0.41]}], "ωB97M-V_charges_e": {"Ga": 1.45, "H₂O, on average": 0.26}, "most_positive_proton": {"on": "O", "ωB97M-V_charge_e": 0.459, "B3LYP-D4_bond_length_Å": 0.974}, "ωB97M-V_levels_eV": {"highest filled": -13.334, "lowest empty": 0.024}, "ωB97M-V_dipole_D": 5.44, "ωB97M-V_SMD_solvation_energy_kJ_per_mol": -2002.0, "CCSD_T1_diagnostic": 0.0099, "B3LYP-D4_zero_point_energy_kJ_per_mol": 399.4, "symmetry_number": 24, "searched": {"relaxations by the learned potential": 264, "constitutions ranked by DFT": 7, "forms that DFT began to relax": 4}, "its_clusters_with_outer_waters": [{"hydrogen_bonds_given_to_the_outer_waters": 12, "hydrogen_bonds_taken_from_them": 1, "ωB97M-V_charge_on_them_e": 1.03, "B3LYP-D4_bonds_to_the_centre_Å": {"H₂O": [1.981, 1.985, 1.989, 1.994, 2.031, 2.034]}, "ωB97M-V_chemical_potential_less_that_with_no_outer_waters_kJ_per_mol": -91.6}, {"hydrogen_bonds_given_to_the_outer_waters": 12, "hydrogen_bonds_taken_from_them": 2, "ωB97M-V_charge_on_them_e": 1.04, "B3LYP-D4_bonds_to_the_centre_Å": {"H₂O": [1.981, 1.982, 1.991, 1.997, 2.013, 2.026]}, "ωB97M-V_chemical_potential_less_that_with_no_outer_waters_kJ_per_mol": -92.7}, {"hydrogen_bonds_given_to_the_outer_waters": 12, "hydrogen_bonds_taken_from_them": 1, "ωB97M-V_charge_on_them_e": 1.04, "B3LYP-D4_bonds_to_the_centre_Å": {"H₂O": [1.988, 1.988, 1.991, 1.993, 2.008, 2.031]}, "ωB97M-V_chemical_potential_less_that_with_no_outer_waters_kJ_per_mol": -103.5}]}, {"species": "N₂H₄", "spin": "singlet", "most_positive_proton": {"on": "N", "ωB97M-V_charge_e": 0.305, "B3LYP-D4_bond_length_Å": 1.021}, "ωB97M-V_most_negative_donor's_charge_e": -0.59, "ωB97M-V_levels_eV": {"highest filled": -9.642, "lowest empty": 1.59}, "ωB97M-V_dipole_D": 2.79, "ωB97M-V_SMD_solvation_energy_kJ_per_mol": -22.7, "CCSD_T1_diagnostic": 0.0088, "B3LYP-D4_zero_point_energy_kJ_per_mol": 139.0, "symmetry_number": 2, "searched": {"relaxations by the learned potential": 132, "constitutions ranked by DFT": 1, "forms that DFT began to relax": 2}, "its_clusters_with_outer_waters": [{"hydrogen_bonds_given_to_the_outer_waters": 0, "hydrogen_bonds_taken_from_them": 2, "ωB97M-V_charge_on_them_e": -0.22, "ωB97M-V_chemical_potential_less_that_with_no_outer_waters_kJ_per_mol": -5.0}, {"hydrogen_bonds_given_to_the_outer_waters": 0, "hydrogen_bonds_taken_from_them": 2, "ωB97M-V_charge_on_them_e": -0.22, "ωB97M-V_chemical_potential_less_that_with_no_outer_waters_kJ_per_mol": 3.2}, {"hydrogen_bonds_given_to_the_outer_waters": 1, "hydrogen_bonds_taken_from_them": 2, "ωB97M-V_charge_on_them_e": -0.2, "ωB97M-V_chemical_potential_less_that_with_no_outer_waters_kJ_per_mol": -6.1}]}, {"species": "[Ga(N₂H₅)(OH)(H₂O)₄]³⁺", "spin": "singlet", "coordination_number": 6, "shape": "octahedral", "opposite_each_other": ["H₂O and H₂O", "H₂O and OH", "H₂O and amine N of N₂H₅"], "bonds_to_the_centre": [{"donor": "amine N of N₂H₅", "B3LYP-D4_lengths_Å": [2.159], "ωB97M-V_bond_orders": [0.35]}, {"donor": "OH", "B3LYP-D4_lengths_Å": [1.868], "ωB97M-V_bond_orders": [0.63]}, {"donor": "H₂O", "B3LYP-D4_lengths_Å": [2.025, 2.027, 2.028, 2.04], "ωB97M-V_bond_orders": [0.38, 0.39, 0.39, 0.37]}], "ωB97M-V_charges_e": {"Ga": 1.37, "N₂H₅": 1.16, "OH": -0.5, "H₂O, on average": 0.24}, "the_ligands'_movable_protons_are_on": {"amine N": 1}, "most_positive_proton": {"on": "O", "ωB97M-V_charge_e": 0.455, "B3LYP-D4_bond_length_Å": 0.974}, "ωB97M-V_levels_eV": {"highest filled": -11.517, "lowest empty": 0.135}, "ωB97M-V_dipole_D": 8.82, "ωB97M-V_SMD_solvation_energy_kJ_per_mol": -1925.2, "CCSD_T1_diagnostic": 0.0105, "B3LYP-D4_zero_point_energy_kJ_per_mol": 485.8, "symmetry_number": 1, "searched": {"relaxations by the learned potential": 176, "constitutions ranked by DFT": 9, "forms that DFT began to relax": 9}, "other_forms": [{"form": "[Ga(N₂H₄)(H₂O)₅]³⁺", "spin": "singlet", "shape": "octahedral", "donors": {"amine N of N₂H₄": 1, "H₂O": 5}, "free_energy_above_it_with_no_outer_waters_kJ_per_mol": {"ωB97M-V": 5.0, "PBE0-D3(BJ)": 5.4, "r²SCAN-D4": 7.3, "LC-ωPBE-D3(BJ)": 6.5}}], "B3LYP-D4_harmonic_wavenumbers_cm⁻¹": "72 108 119 127 132 143 161 172 182 196 204 208 235 248 255 271 323 329 363 389 403 426 473 487 514 546 578 588 709 732 745 801 818 1060 1119 1132 1280 1406 1481 1566 1586 1587 1590 1591 1608 1611 2890 3414 3445 3477 3513 3711 3712 3715 3719 3782 3787 3787 3790 3815", "B3LYP-D4_atoms_Å": "Ga 0.000 0.000 0.000; N -1.126 0.552 -1.757; N -1.093 1.984 -1.882; H -2.104 0.238 -1.774; H -0.666 0.152 -2.585; H -1.101 2.296 -2.865; H -0.210 2.280 -1.369; O 0.916 1.610 -0.243; O 0.928 -0.617 1.693; O -1.077 -1.717 -0.074; O 1.373 -1.042 -1.064; O -1.488 0.807 1.139; H -1.902 2.399 -1.398; H 1.038 2.115 0.574; H 0.352 -0.858 2.440; H 1.573 -1.341 1.594; H -2.021 -1.669 0.161; H -0.707 -2.473 0.417; H 1.067 -1.712 -1.701; H 2.035 -0.494 -1.522; H -1.992 0.210 1.720; H -1.225 1.571 1.682", "forms_compared_with_outer_waters": {"about": "Each is from its own search, and as DFT left it. Their free energies are by ωB97M-V and the learned potential's vibrations, and are unsure by about 10 kJ/mol. ", "forms": [{"form": "[Ga(N₂H₅)(OH)(H₂O)₄]³⁺", "spin": "singlet", "shape": "octahedral", "donors": {"amine N of N₂H₅": 1, "OH": 1, "H₂O": 4}, "the_ligands'_movable_protons_are_on": {"amine N": 1}, "free_energy_kJ_per_mol": 0}, {"form": "[Ga(N₂H₄)(H₂O)₅]³⁺", "spin": "singlet", "shape": "octahedral", "donors": {"amine N of N₂H₄": 1, "H₂O": 5}, "free_energy_kJ_per_mol": 10}]}, "its_clusters_with_outer_waters": [{"hydrogen_bonds_given_to_the_outer_waters": 12, "hydrogen_bonds_taken_from_them": 3, "ωB97M-V_charge_on_them_e": 0.73, "B3LYP-D4_bonds_to_the_centre_Å": {"amine N of N₂H₅": [2.134], "OH": [1.914], "H₂O": [1.993, 1.998, 2.017, 2.099]}, "ωB97M-V_chemical_potential_less_that_with_no_outer_waters_kJ_per_mol": -71.6}], "the_first_cluster's_B3LYP-D4_atoms_Å": "Ga 0.000 0.000 0.000; N -1.239 0.280 -1.715; N -1.172 1.582 -2.329; H -2.231 0.076 -1.497; H -0.957 -0.416 -2.422; H -0.659 1.518 -3.244; H -0.623 2.206 -1.719; O 0.682 1.778 -0.199; O 1.130 -0.419 1.618; O -0.695 -1.865 -0.097; O 1.518 -0.753 -1.238; O -1.457 0.591 1.233; H -2.138 1.985 -2.434; H 1.311 1.945 0.519; H 0.634 -0.902 2.336; H 1.900 -1.006 1.404; H -1.687 -2.005 0.051; H -0.207 -2.564 0.417; H 1.151 -1.217 -2.039; H 2.044 -0.003 -1.615; H -1.969 -0.052 1.796; H -2.055 1.350 0.988; O -0.702 4.114 0.192; H -0.157 3.292 0.093; H -0.324 4.584 0.951; O -2.944 2.719 0.580; H -3.511 3.045 1.296; H -2.182 3.359 0.513; O -2.680 -1.194 2.800; H -3.174 -0.868 3.567; H -1.839 -1.582 3.147; O 0.695 -3.671 1.335; H 0.650 -4.617 1.129; H 1.611 -3.375 1.125; O 2.372 1.604 -2.281; H 3.217 2.068 -2.180; H 1.790 1.891 -1.526; O 2.914 -2.214 0.669; H 2.704 -1.846 -0.215; H 3.880 -2.262 0.733; O -3.255 -2.167 0.277; H -3.290 -1.846 1.204; H -3.646 -1.453 -0.273; O 0.667 1.104 -4.344; H 0.791 1.563 -5.188; H 1.414 1.380 -3.758; O -4.177 -0.292 -1.564; H -4.246 0.672 -1.756; H -4.402 -0.738 -2.394; O 0.304 -1.484 -3.505; H 0.361 -2.264 -4.077; H 0.503 -0.699 -4.064; O -0.158 -2.041 3.342; H 0.202 -2.197 4.229; H 0.112 -2.814 2.792; O -3.790 2.393 -1.960; H -4.310 3.105 -2.361; H -3.622 2.651 -1.017"}], "run_times": ["a search by a learned potential (OrbMol-v2, with a cheap continuum), with single points by B3LYP-D4 in C-PCM water in PySCF, 3 runs (3 to 22 atoms): 18 to 231 s each on 8 vCPUs (AMD EPYC).", "relaxation of the likeliest forms by B3LYP-D4 in C-PCM water, in PySCF, 2 runs (19 to 22 atoms): 287 to 765 s each on 8 vCPUs (AMD EPYC).", "a search by a learned potential (OrbMol-v2, with a cheap continuum), with single points and forces by B3LYP-D4 in C-PCM water in PySCF, 2 runs (22 atoms): 124 to 367 s each on 8 vCPUs (AMD EPYC, Intel Xeon).", "relaxation of the likeliest forms by B3LYP-D4 in C-PCM water, in PySCF, 2 runs (3 to 6 atoms): 17 to 38 s each on 4 vCPUs (AMD EPYC, Intel Xeon).", "vibrations by B3LYP-D4 in C-PCM water, in PySCF, 2 runs (3 to 6 atoms): 5 to 16 s each on 4 vCPUs (AMD EPYC).", "def2-TZVPD single points in PySCF, in four functionals in SMD water, and in ωB97M-V also in C-PCM and a vacuum, 9 runs (3 to 22 atoms): 11 to 508 s each on 4 vCPUs (AMD EPYC, Intel Xeon).", "vibrations by B3LYP-D4 in C-PCM water, in PySCF, 3 runs (19 to 22 atoms): 291 to 504 s each on 16 vCPUs (AMD EPYC, Intel Xeon).", "a search of outer waters by a learned potential (OrbMol-v2, with a cheap continuum), 8 runs (42 to 58 atoms): 464 to 1,626 s each on 32 vCPUs (AMD EPYC, Intel Xeon).", "relaxation with outer waters by B3LYP-D4 in C-PCM water, in PySCF, 8 runs (42 to 58 atoms): 458 to 2,579 s each on 16 vCPUs (AMD EPYC, Intel Xeon).", "vibrations with outer waters by B3LYP-D4 in C-PCM water, in PySCF, 11 runs (42 to 58 atoms): 959 to 2,766 s each on 32 vCPUs (AMD EPYC, Intel Xeon).", "def2-TZVPD single points in PySCF, in three functionals in SMD water, 3 runs (55 atoms): 912 to 1,044 s each on 16 vCPUs (AMD EPYC).", "def2-TZVPD single points in PySCF, in three functionals in SMD water, 3 runs (42 atoms): 605 to 648 s each on 8 vCPUs (AMD EPYC).", "def2-TZVPD single points in PySCF, in three functionals in SMD water, 2 runs (58 atoms): 721 to 879 s each on 32 vCPUs (AMD EPYC)."]}